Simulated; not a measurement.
{"formula": "PtAuSe4", "space_group": "C2/m", "property": "electric field gradients and quadrupole couplings", "method": {"name": "r²SCAN+rVV10", "program": "dft", "known_error": "These runs use's own PAW data, which differ from the ground state's."}, "notes": ["The gradients are for atoms at rest. Vzz is the tensor's principal value of largest size. A coupling is the size of eQVzz/h, for the isotope's tabulated quadrupole moment Q (Stone, IAEA, INDC(NDS)-0833, 2021). A site's number counts its element's sites in the structure's order.", "Spin–orbit coupling is left out, which can move the gradients at and beside Pt and Au. In our tests it moved some heavy elements' by next to nothing, and Bi's in Bi₂Se₃ by over half."], "caution": "Some of these results are doubtful; see the notes after them.", "structure": {"cell": {"a": 11.764, "b": 3.79, "c": 6.665, "beta": 123.72}, "sites": [["Pt", "2a", 0, 0, 0], ["Au", "2d", 0, 0.5, 0.5], ["Se", "4i", 0.1488, 0, 0.837], ["Se", "4i", 0.3737, 0, 0.7094]], "relaxed_in": "r²SCAN+rVV10", "starting_structure": "a calculated one from the Alexandria database"}, "values": {"sites": {"Pt": {"Vzz_1e21_V_per_m2": null}, "Au": {"Vzz_1e21_V_per_m2": -11.7, "asymmetry": 0.13, "Vzz_axis": "at 16° to its shortest bond (to Se)", "isotope": "197Au", "quadrupole_coupling_size_MHz": 155, "highest_NQR_line_MHz": 77.9}, "Se1": {"Vzz_1e21_V_per_m2": 8.07, "asymmetry": 0.47}, "Se2": {"Vzz_1e21_V_per_m2": -7.87, "asymmetry": 0.02}}}, "ground_state": {"method": "r²SCAN+rVV10", "program": "dft", "energy_above_hull_meV_per_atom": 47, "magnetic_order": "none"}, "notes_on_the_results": {"notes": ["In 10²¹ V/m², Vzz comes out as +5.85 (asymmetry 0.13) at Pt. That isn't given as a value, since it's what is left of large parts that cancel, on which our codes have disagreed.", "By Löwdin's projections in the DFT code, Au's d orbitals hold 9.48 electrons, and dxy + dx²−y² − (dxz + dyz)/2 − dz² is +0.10, with z along the axis of Vzz. These counts move charge from anions to cations, so they compare only between sites with like neighbours, and to about 0.03 electron. A positive imbalance makes Vzz more positive, but uneven p orbitals, which aren't counted, often outweigh it.", "The gradient at Au is less sure than the known error says. Those of linear gold(I) were 11 to 38% too small, and those of square-planar gold(III) up to 1.9 mm/s off, most of all where the measured one is near zero.", "At Se1 and Se2, a coarser mesh of k-points may change the gradient by up to a quarter, or by 0.04 × 10²¹ V/m² where it is small."]}, "run_times": {"this_property": ["r²SCAN+rVV10 single point with electric field gradients (6 atoms, 3,600 k-points): 99 s on 16 vCPUs (Intel Xeon).", "r²SCAN+rVV10 single point with electric field gradients on a coarser k-mesh as a check (6 atoms, 1,701 k-points): 78 s on 4 vCPUs (Intel Xeon).", "r²SCAN+rVV10 single point (6 atoms, 735 k-points): 10 s on 16 vCPUs (AMD EPYC).", "Together these used 34 vCPU-minutes."]}}